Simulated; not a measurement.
{"formula": "C12H12I2N2Zn", "space_group": "C2/c", "property": "effective masses", "method": {"name": "r²SCAN+rVV10 without spin–orbit coupling or phonons, as the bare bands' conductivity masses, averaged over each edge's carriers at 300 K", "program": "The DFT code and BoltzTraP2 26.3.1"}, "notes": ["A carrier's mass is the harmonic mean over directions.", "The distance to the next band is the least at one k-point, among the states within 0.1 eV of the edge.", "Spin–orbit coupling on its heavy atoms can change the masses markedly.", "Values are capped at 50 mₑ. A heavier mass is only rough, and the interpolation's noise can make it far too light.", "Coordinates of k are in the reciprocal axes of the conventional cell.", "The remaining notes are on the crystal's structure and ground state.", "In a crystal of molecules, the gap in r²SCAN+rVV10 was typically 35 to 45% narrower than by G₀W₀ in our tests.", "With spin–orbit coupling a gap in r²SCAN+rVV10 is usually too narrow, so it needn't be nearer the real one than the gap without."], "caution": "Some of these results are doubtful; see the notes after them.", "values": {"electron_mass_mₑ": 14, "electron_masses_by_direction_mₑ": {"at 10° from the normal to the bc plane": 10, "at 10° from c": 13, "along b": 22}, "electron_density_of_states_mass_mₑ": 13, "effective_density_of_conduction_states_at_300_K_per_cm3": 1.2e+21, "conduction_bottom_at": "near k = (0.17, 0, 0.33)", "distance_to_the_next_conduction_band_eV": 0.0, "hole_mass_mₑ": 3.3, "hole_masses_by_direction_mₑ": {"along b": 1.4, "along a": 5.6, "normal to the ab plane": "over 50"}, "hole_density_of_states_mass_mₑ": 5.2, "effective_density_of_valence_states_at_300_K_per_cm3": 3e+20, "valence_top_at": "Γ", "distance_to_the_next_valence_band_eV": 0.0}, "structure": {"cell": {"a": 12.77, "b": 8.18, "c": 13.849, "beta": 104.96}, "sites": [["N", "8f", 0.0498, 0.0878, 0.3472], ["H", "8f", 0.0463, 0.3212, 0.8218], ["H", "8f", 0.041, 0.334, 0.474], ["H", "8f", 0.1443, 0.299, 1.0012], ["H", "8f", 0.1685, 0.3415, 0.4485], ["H", "8f", 0.1571, 0.2686, 0.5664], ["H", "8f", 0.179, 0.0249, 0.08], ["Zn", "4e", 0, 0.2755, 0.25], ["C", "8f", 0.0291, 0.0601, 0.8035], ["C", "8f", 0.0622, 0.2028, 0.8572], ["C", "8f", 0.1019, 0.1018, 0.4442], ["C", "8f", 0.1186, 0.2702, 0.4865], ["C", "8f", 0.1174, 0.19, 0.9571], ["C", "8f", 0.1371, 0.0373, 0.0015], ["I", "8f", 0.1631, 0.4271, 0.2189]], "relaxed_in": "r²SCAN+rVV10", "starting_structure": "a measured one from the Crystallography Open Database"}, "ground_state": {"method": "r²SCAN+rVV10", "program": "dft", "energy_above_hull_meV_per_atom": 138, "magnetic_order": "none"}, "notes_on_the_results": {"notes": ["Holes, whose edge lies at Γ: 1.39 mₑ along b, 5.58 along a and 220 normal to the ab plane, with a harmonic mean of 3.33. Their density-of-states mass, with all bands and valleys, is 5.20 mₑ. At the edge's own wavevector, the next band lies 0.01 eV lower. Among the states within 0.1 eV of the edge, that vertical distance falls to zero.", "With spin–orbit coupling the valence top is at a point near k = (0.25, 0, −0.17), so the holes' masses may differ from these.", "The remaining notes are on the crystal's structure and ground state.", "Its volume ends 7% smaller than in the measured structure from which it began. The calculation leaves out thermal and zero-point expansion."], "on_the_method": {"known_error": "We have no test on crystals of molecules or on bands as narrow as its electrons' and holes', whose masses depend strongly on the functional, and whose real carriers often hop as small polarons."}}, "run_times": {"this_property": ["r²SCAN+rVV10 single point with band energies, 6 runs (58 atoms, 18 k-points): from 8 s (bands at 1 k-point) to 44 s (bands at 320 k-points) on 16 vCPUs (AMD EPYC), summing to 2.5 min.", "BoltzTraP2, band interpolation and Boltzmann transport (58 atoms, 10 bands, 256 irreducible k-points): 5 s on 4 vCPUs (AMD EPYC).", "Together these used 40 vCPU-minutes."]}}